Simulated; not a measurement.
{"formula": "Na2CeHfSe4", "space_group": "P2/m", "property": "band gap", "method": {"name": "HSE06, without phonons or spin–orbit coupling", "program": "dft", "known_error": "In our tests HSE06 left no gap in two magnets that are measured to have one of about 1 eV or more."}, "notes": ["The calculation keeps the crystal's symmetry, so it could miss a gap that needs orbitals or charges to order, or atoms to pair.", "The remaining notes are on the crystal's structure and ground state.", "r²SCAN leaves the 4f electron of trivalent Ce at the Fermi level, which can make an insulator a metal. A partly filled 4f shell has several states in r²SCAN, and a calculation can end in one that is up to 0.1 eV per atom above the lowest.", "r²SCAN+rVV10 can give a metal moments that are too large, or that the real one lacks, and can choose the wrong order."], "caution": "Some of these results are doubtful; see the notes after them.", "values": {"band_gap_eV": 0.0}, "structure": {"cell": {"a": 7.059, "b": 4.002, "c": 7.297, "beta": 108.15}, "sites": [["Na", "1a", 0, 0, 0], ["Na", "1e", 0.5, 0.5, 0], ["Ce", "1f", 0, 0.5, 0.5], ["Hf", "1g", 0.5, 0, 0.5], ["Se", "2m", 0.2711, 0, 0.7392], ["Se", "2n", 0.2782, 0.5, 0.273]], "relaxed_in": "r²SCAN+rVV10", "starting_structure": "a calculated one from the Alexandria database"}, "ground_state": {"method": "r²SCAN+rVV10", "program": "dft", "energy_above_hull_meV_per_atom": 69, "band_gap_eV": 0.0, "band_gap_with_spin_orbit_eV": 0.0, "magnetic_order": "antiferromagnetic", "kind_of_order_is_decided_in_this_method": false}, "notes_on_the_results": {"notes": ["HSE06's state is the lower of two that were found with the d or f orbitals filled differently, by 18 meV per atom.", "The remaining notes are on the crystal's structure and ground state.", "The magnetic order is undecided, since the lowest states are too close to rank with confidence."]}, "run_times": {"this_property": ["HSE06 single point with band energies, 2 runs (16 atoms, 40 k-points, bands at 10 k-points, spin-polarised): 17 to 40 min each on 32 vCPUs (Intel Xeon).", "PBEsol+U single point, 2 runs (16 atoms, 8 k-points, spin-polarised): 43 s to 3.4 min each on 4 vCPUs (Intel Xeon).", "PBEsol+U search for the lowest filling of the orbitals (16 atoms, 8 k-points, spin-polarised, light settings): 3.3 min on 4 vCPUs (Intel Xeon).", "Together these used 31 vCPU-hours."]}}